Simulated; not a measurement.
{"formula": "Ag6ZnAl", "space_group": "P4/mmm", "property": "relaxed structure and formation energy", "method": {"name": "r²SCAN", "program": "dft", "known_error": "On alloys and other crystals with few anions or none in our tests, it missed measured formation enthalpies by 0.05 eV per atom and volumes by 1.5% on average. Its competing phases and elements may have used any of our builds. Put on one zero, their energies agreed within 0.13 meV per atom in nine of ten, but about one magnetic run in fifty ended in another state."}, "notes": ["A learned potential took the relaxation's first steps, and DFT finished it. No distortion of lower symmetry was looked for, except any that an order of spins or orbitals brings, so the crystal may be unstable against one.", "The hull is built from a list of measured and predicted phases of these elements, in the same method. Most of those were relaxed by a learned potential and then loosely by DFT, which in a few left the potential's cell as it was.", "In our tests the cohesive energies of 22 transition metals missed by 0.4 eV per atom on average, and a compound carries its elements' errors in proportion.", "The states at the Fermi level are averaged over about 0.1 eV.", "A label such as Ag1 counts that element's sites, in the structure's order.", "The formation energy is relative to fcc Ag, hcp Zn and fcc Al."], "values": {"formation_energy_eV_per_atom": -0.013, "energy_above_hull_meV_per_atom": 40, "cohesive_energy_eV_per_atom": 2.8, "band_gap_eV": 0.0, "states_at_fermi_level_per_eV_per_atom": 0.28, "unenhanced_sommerfeld_coefficient_mJ_per_K2_per_mol_of_atoms": 0.65, "density_g_per_cm3": 9.26, "volume_Å3_per_atom": 16.58, "magnetic_order": "none", "dimensions_of_bonding": 3, "is_polar": false, "nearest_neighbours_Å": {"Ag–Ag": 2.86, "Ag–Al": 2.86, "Ag–Zn": 2.86}, "neighbours": {"Ag1": "8 Ag at 2.86 Å and 4 Zn at 2.86 Å [cuboctahedron]", "Ag2": "8 Ag at 2.86 Å and 4 Al at 2.86 Å [cuboctahedron]", "Ag3": "8 Ag at 2.86 Å, 2 Zn at 2.86 Å and 2 Al at 2.86 Å [cuboctahedron]", "Zn": "12 Ag at 2.86 Å [cuboctahedron]", "Al": "12 Ag at 2.86 Å [cuboctahedron]"}, "lowest_mixture_of_other_formulas": [{"formula": "Ag4Al", "space_group": "P2_13", "share_of_atoms": 0.625, "formation_energy_eV_per_atom": -0.062, "structure_is_by_analogy": true}, {"formula": "Ag2Zn", "space_group": "P-62m", "share_of_atoms": 0.375, "formation_energy_eV_per_atom": -0.038, "structure_is_from": "Alexandria"}], "energy_above_that_mixture_meV_per_atom": 40}, "structure": {"cell": {"a": 4.05, "c": 8.089}, "sites": [["Ag", "1a", 0, 0, 0], ["Ag", "1b", 0, 0, 0.5], ["Ag", "4i", 0, 0.5, 0.2499], ["Zn", "1c", 0.5, 0.5, 0], ["Al", "1d", 0.5, 0.5, 0.5]], "relaxed_in": "r²SCAN", "before_relaxation": {"source": "a calculated one from the Alexandria database", "space_group": "P4/mmm", "cell": {"a": 4.119, "c": 8.077}, "sites": [["Ag", "1a", 0, 0, 0], ["Ag", "1b", 0, 0, 0.5], ["Ag", "4i", 0, 0.5, 0.2511], ["Zn", "1c", 0.5, 0.5, 0], ["Al", "1d", 0.5, 0.5, 0.5]]}}, "notes_on_the_results": {"notes": ["Another structure of this formula, one from OQMD in space group P-6m2, lies 8 meV per atom below the crystal. That structure has a formation energy of −0.021 eV per atom and 16.5 Å³ per atom, and is listed with 8 atoms in its primitive cell. On its own mesh of k-points, that structure's gap is zero in r²SCAN.", "No lower state came from starting with parallel spins."]}, "run_times": {"relaxation_and_ground_state": ["The learned potential PET-MAD, first guess at the structure, which DFT may not use (8 atoms): 17 s on 4 vCPUs (AMD EPYC).", "r²SCAN single point, 5 runs (8 atoms): from 7 s (216 k-points, light settings) to 13 s (648 k-points) on 4 vCPUs (AMD EPYC), summing to 49 s.", "r²SCAN relaxation (8 atoms, 294 k-points, 8 steps): 25 s on 4 vCPUs (AMD EPYC).", "r²SCAN relaxation (8 atoms, 648 k-points, 6 steps): 13 s on 16 vCPUs (AMD EPYC).", "r²SCAN single point with band energies (8 atoms, 384 k-points, bands at 160 k-points): 20 s on 4 vCPUs (AMD EPYC).", "Together these used 11 vCPU-minutes."]}}